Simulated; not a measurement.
{"formula": "CdAu2O4", "space_group": "I4_1/a", "property": "electric field gradients and quadrupole couplings", "method": {"name": "r²SCAN", "program": "dft", "known_error": "These runs use's own PAW data, which differ from the ground state's."}, "notes": ["The gradients are for atoms at rest. Vzz is the tensor's principal value of largest size. A coupling is the size of eQVzz/h, for the isotope's tabulated quadrupole moment Q (Stone, IAEA, INDC(NDS)-0833, 2021).", "Spin–orbit coupling is left out, which can move the gradients at and beside Au. In our tests it moved some heavy elements' by next to nothing, and Bi's in Bi₂Se₃ by over half.", "The remaining notes are on the crystal's structure and ground state.", "The gap of an oxide of Zn, Cd, In or tetravalent Sn in r²SCAN is often half the real one."], "caution": "Some of these results are doubtful; see the notes after them.", "structure": {"origin_choice": 2, "cell": {"a": 5.941, "c": 10.09}, "sites": [["Cd", "4a", 0, 0.25, 0.125], ["Au", "8d", 0, 0, 0.5], ["O", "16f", 0.1634, 0.0482, 0.3281]], "relaxed_in": "r²SCAN", "starting_structure": "a guess, made by putting other elements into another crystal's structure, and relaxing or resizing it with learned potentials"}, "values": {"sites": {"Cd": {"Vzz_1e21_V_per_m2": 5.89, "asymmetry": 0.0}, "Au": {"Vzz_1e21_V_per_m2": 10.8, "asymmetry": 0.89, "Vzz_axis": "at 67° to its shortest bond (to O)", "isotope": "197Au", "quadrupole_coupling_size_MHz": 143, "highest_NQR_line_MHz": 80.6}, "O": {"Vzz_1e21_V_per_m2": -12.7, "asymmetry": 0.52, "isotope": "17O", "quadrupole_coupling_size_MHz": 7.87, "highest_NQR_line_MHz": 2.25}}}, "ground_state": {"method": "r²SCAN", "program": "dft", "energy_above_hull_meV_per_atom": 0, "magnetic_order": "none"}, "notes_on_the_results": {"notes": ["By Löwdin's projections in the DFT code, Au's d orbitals hold 9.01 electrons, and dxy + dx²−y² − (dxz + dyz)/2 − dz² is −0.47, with z along the axis of Vzz. These counts move charge from anions to cations, so they compare only between sites with like neighbours, and to about 0.03 electron. A positive imbalance makes Vzz more positive, but uneven p orbitals, which aren't counted, often outweigh it.", "The gradient at Au is less sure than the known error says. Those of linear gold(I) were 11 to 38% too small, and those of square-planar gold(III) up to 1.9 mm/s off, most of all where the measured one is near zero.", "Where the asymmetry is near 1, Vzz's sign and axis say little."]}, "run_times": {"this_property": ["r²SCAN single point with electric field gradients (14 atoms, 245 k-points): 26 s on 4 vCPUs (Intel Xeon).", "r²SCAN single point (14 atoms, 245 k-points): 26 s on 4 vCPUs (Intel Xeon).", "Together these used 3.5 vCPU-minutes."]}}